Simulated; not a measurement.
{"formula": "CsDy2Cu3S5", "space_group": "Cmcm", "property": "refractive index and optical absorption", "method": {"name": "r²SCAN by independent particles, moved to HSE06's gap, without excitons, local fields, phonons or spin–orbit coupling", "program": "our DFT code"}, "notes": ["The 4f electrons of Dy are held in the core, so every transition from or to them is missing, and the real crystal can absorb light below these onsets.", "The onsets share the error of HSE06's gap. In our tests on 80 compounds of Cu or Ag, HSE06 missed the measured gap by 0.35 eV on average, and was usually too narrow.", "Coordinates of k are in the reciprocal axes of the conventional cell.", "The remaining notes are on the crystal's structure and ground state.", "Dy is calculated as trivalent, with its 4f electrons held in the core, so their moment and levels are left out. Its PAW file is pslibrary's, regenerated with an added f projector that was set by agreement with VASP.", "r²SCAN puts Cu's and Ag's filled d levels too high, so such a compound's gap is typically 0.6 to 1.1 eV too narrow, and can close."], "structure": {"cell": {"a": 3.949, "b": 14.008, "c": 16.821}, "sites": [["Cs", "4c", 0, 0.0629, 0.25], ["Dy", "8f", 0, 0.1926, 0.5917], ["Cu", "4c", 0, 0.3421, 0.25], ["Cu", "8f", 0, 0.4168, 0.5356], ["S", "4c", 0, 0.7698, 0.25], ["S", "8f", 0, 0.1683, 0.0679], ["S", "8f", 0, 0.4379, 0.1076]], "relaxed_in": "r²SCAN", "starting_structure": "a measured one from the Crystallography Open Database"}, "values": {"refractive_index_at_long_wavelengths": 2.57, "electronic_permittivity": 6.61, "refractive_index_at_589_nm": 2.8, "refractive_index_at_589_nm_by_polarisation": {"along a": 2.77, "along b": 2.78, "along c": 2.86}, "birefringence_at_long_wavelengths": 0.056, "birefringence_at_589_nm": 0.09, "abbe_number": null, "onset_of_direct_absorption_at_1_per_μm_eV": 2.76, "onset_above_band_gap_eV": 0.33, "onset_of_direct_absorption_at_10_per_μm_eV": 3.05, "direct_absorption_at_589_nm_per_μm": 0, "efficiency_of_an_ideal_solar_cell_0.5_μm_thick_by_direct_absorption_percent": 8.6}, "ground_state": {"method": "r²SCAN", "program": "our DFT code", "energy_above_hull_meV_per_atom": 0, "magnetic_order_without_4f_moments": "none"}, "notes_on_the_results": {"notes": ["Every transition is moved up by 0.71 eV, which makes the least direct gap 2.43 eV, as in HSE06. That is also its band gap.", "The transition across r²SCAN's least direct gap, at the zone-boundary point k = (0, 1, 0), is weak: its Kane energy 2|p|²/m is 0.16 eV, as a mean over polarisations (0.00 along a, 0.47 along b and 0.00 along c). The first transition at that point whose mean Kane energy is 1 eV or more lies 0.94 eV higher.", "Direct absorption that is under 1 per μm, but can still matter in a thick piece, begins at the least direct gap of 2.43 eV.", "Some polarisation reaches 1 per μm at 2.69 eV, and at 2.94 eV all of them do, a spread of 0.24 eV. By axis, it is first reached at 2.94 eV along a, 2.69 eV along b and 2.78 eV along c.", "Up to 9 eV, the mean ε₂, smoothed, has a peak of 8.1 at 3.5 eV.", "The mean index rises by 0.2531 from 656 to 486 nm, for an Abbe number of 7.1, which doesn't count, since the crystal absorbs at or near those wavelengths.", "Sunlight (AM1.5G) offers 7.1 mA/cm² above the band gap of 2.43 eV, of which a film 500 nm thick on a mirror, with no reflection at its front, absorbs 4.4. With only the radiative loss of a perfect absorber with that gap, a film's efficiency would be 8.6%."], "on_the_method": {"known_error": "We have no test with 4f electrons held in the core, and in our tests on 54 other crystals with direct gaps over 1.2 eV, it missed the refractive index measured below the gap by 3% on average."}}, "run_times": {"this_property": ["Our DFT code, HSE06 single point with band energies (22 atoms, 24 k-points, bands at 4 k-points): 4.7 min on 16 vCPUs (AMD EPYC).", "Our DFT code, r²SCAN single point with independent-particle optics, 2 runs (22 atoms, 48 k-points): 72 s (1 k-point for the optics, 56 empty bands) and 23 min (108 empty bands) on 4 vCPUs (AMD EPYC).", "Together these used 2.9 vCPU-hours."]}}